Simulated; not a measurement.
{"formula": "CeFe4P12", "space_group": "Im-3", "property": "the gap in a hybrid made for molecules, with unscreened exchange at long range", "method": {"name": "a long-range corrected hybrid, starting from the crystal as relaxed in r²SCAN", "program": "dft", "settings": {"hybrid": "LC-wPBE"}, "run_in": "LC-ωPBE", "as_run": ["The DFT code calculated the crystal as relaxed in r²SCAN, with no atom moved, in LC-ωPBE, which has no exact exchange at short range and 100% at long range, on PBE."], "in_general": "CAM-B3LYP (Yanai et al., 2004) and LC-ωPBE (Vydrov and Scuseria, 2006) lack a crystal's screening. Spin–orbit coupling and zero-point motion are left out. Allowing for those, in our tests CAM-B3LYP's gaps were 1 to 3 eV too wide in semiconductors and main-group oxides, and LC-ωPBE's 4 to 5, reaching 5 and 7 with partly filled d shells. CAM-B3LYP was within about 1 eV in alkali halides and alkaline-earth fluorides. The DFT code gives the levels and the moments. Our own scripts find the band edges, taking levels between the k-mesh's points from a like hybrid of shorter range.", "caveats": ["If this gap lies between the filled and the empty d levels of Fe, a hybrid may overstate it, since in pyrite HSE06 sets such levels over 1 eV farther apart than GW does (Zhang and Jiang, 2021, Front. Chem. 9, 747972)."]}, "notes": ["The DFT code calculated the crystal as relaxed in r²SCAN, with no atom moved, in LC-ωPBE, which has no exact exchange at short range and 100% at long range, on PBE."], "structure": {"cell": {"a": 7.761}, "sites": [["Ce", "2a", 0, 0, 0], ["Fe", "8c", 0.25, 0.25, 0.25], ["P", "24g", 0, 0.151, 0.3513]], "relaxed_in": "r²SCAN", "starting_structure": "a calculated one from the Materials Project"}, "values": {"band_gap_by_LC-ωPBE_in_eV": 5.0}, "notes_on_the_results": {"notes": ["Band gap (LC-ωPBE): 5.00 eV, indirect, from Γ to H. The least direct gap is 5.80 eV, at N. If this gap lies between the filled and the empty d levels of Fe, a hybrid may overstate it, since in pyrite HSE06 sets such levels over 1 eV farther apart than GW does (Zhang and Jiang, 2021, Front. Chem. 9, 747972). r²SCAN's own gap is 0.55 eV, from Γ to a point near k = (0.46, 0, 0.32), and its least direct gap is 0.60 eV. Here k is in the reciprocal axes of the conventional cell."]}, "run_times": {"this_calculation": ["LC-ωPBE single point (17 atoms, 4×4×4 k-mesh): 34 s on 16 vCPUs (AMD EPYC).", "The DFT code, double-range-separated hybrid single point with band energies (17 atoms, 4×4×4 k-mesh, bands at 1 k-point): 34 s on 16 vCPUs (AMD EPYC).", "Together these used 18 vCPU-minutes."]}}